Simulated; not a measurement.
{"material": "amorphous B₆₁C₂₇N₁₂ at 1.921 g/cm³", "family": "covalent amorphous films", "design": {"base": "B", "second": "C", "second_percent": 27, "third": "N", "third_percent": 12, "fourth": null, "fourth_percent": 0, "packing": 65}, "nominal_atomic_percent": {"B": 61.0, "C": 27.0, "N": 12.0}, "method": "One cell of this glass, which learned potentials quenched from the melt and DFT then relaxed. One cell's values scatter about the glass's. Springs hindered gas molecules from forming while it was hot, and where there is Si they also hinder any O from bonding to C or H. The density is an input. So fast a quench leaves far more dangling bonds than a real film has, and the composition may really crystallise or unmix. VASP then calculated the cells in r²SCAN+rVV10 at one k-point, without spin. A cell counts as relaxed if no force is over 0.15 eV/Å. A learned potential proposes how the ions follow a strain or a field, and directions in which it slides are pinned. That can leave one cell's modulus a fifth too high. The moduli are Voigt's averages, an upper bound. Neighbours are counted within 0.4 Å of the sum of their covalent radii but not across four-membered rings, and their means are over the atoms other than hydrogen. The mean bond length averages each kind of bond's median, and leaves out bonds to hydrogen. The formation energy is from the elements' crystals and molecules, whose runs had their own cutoff and k-meshes, with no correction. The electrons' responses are plain r²SCAN's. The spectrum is of independent electrons on a finer mesh, with the empty bands raised by HSE06's shift. The index is at 633 nm, from ε∞ in a finite field, with that spectrum's dispersion. A defect's absorption can pull a cell's index below √ε∞.", "check_against_measurements": {"summary": "Against measurements on deposited films, at their measured densities, this method's mean error, and its root-mean-square error in a change, were: Young's modulus 15% high and 31% (9 cases, and 4 with no value); index 31% high and 76% (10 cases, and 7 with no value); dielectric constant κ 4% low and 23% (13 cases, and 1 with no value). Over amorphous materials of all sorts, they were 1% high and 2% for 50 bond lengths, and 1% high and 13% for 53 coordination numbers. The index did no better than predicting no change. No formation energy or thermal conductivity was compared.", "properties": {"Young's modulus": {"bar": "missed, with an error in a change of 31%, against a bar of 22% and 143% for predicting no change", "least_change_taken_as_resolved": "37%"}, "dielectric constant κ": {"bar": "missed, with an error in a change of 23%, against a bar of 15% and 40% for predicting no change", "least_change_taken_as_resolved": "27%"}, "mean bond length": {"bar": "missed, with an error in a change of 2.7% among films, against a bar of 2% and 22% for predicting no change", "least_change_taken_as_resolved": "4%"}, "mean coordination number": {"bar": "missed, with an error in a change of 13% (15% among films), against a bar of 10% and 69% for predicting no change", "least_change_taken_as_resolved": "17%"}}, "failed": {"refractive index": "an error in a change of 76%, against a bar of 3.5% and 18% for predicting no change"}}, "doubts": ["Its gap in r²SCAN is under 0.25 eV on the spectrum's finer mesh, and defect levels often inflate such a cell's ε∞, which here is 9.0."], "atoms_in_the_cell": {"B": 60, "C": 27, "N": 12}, "density_g_per_cm3": 1.921, "youngs_modulus_gpa": 202.581, "mean_coordination": 3.657, "mean_bond_length_angstrom": 1.604, "formation_energy_ev_per_atom": 0.035, "pressure_gpa": -6.114, "static_dielectric_constant": 13.579, "refractive_index": 2.606, "bulk_modulus_gpa": 128.486, "shear_modulus_gpa": 81.87, "electronic_dielectric_constant": 9.022, "hse06_gap_between_levels_at_gamma_ev": 0.45, "failures": [], "structure_from_the_learned_potential": {"cubic_cell_side_angstrom": 9.954, "positions_angstrom": {"B": [[4.689, 8.613, 7.87], [4.652, 3.229, 8.084], [4.955, 8.663, 2.202], [2.321, 1.769, 8.614], [1.967, 1.912, 0.708], [8.064, 4.185, 1.045], [0.846, 3.846, 6.654], [6.041, 9.826, 6.58], [7.566, 3.839, 5.738], [7.532, 1.862, 7.195], [7.516, 8.101, 8.932], [6.497, 5.63, 2.325], [3.291, 0.54, 5.614], [4.763, 4.835, 9.741], [5.245, 4.774, 6.888], [9.737, 3.058, 4.374], [0.664, 8.612, 4.542], [5.271, 8.051, 0.543], [7.243, 3.894, 8.469], [2.405, 4.254, 7.195], [6.859, 6.835, 3.808], [1.49, 0.278, 6.246], [4.347, 7.036, 1.751], [2.285, 0.237, 4.293], [3.495, 5.38, 6.572], [6.505, 5.621, 4.775], [4.277, 9.356, 6.398], [1.725, 1.62, 3.209], [9.678, 1.334, 0.264], [6.604, 1.044, 2.553], [8.238, 8.022, 3.445], [0.604, 4.114, 1.006], [4.061, 1.305, 2.143], [3.527, 9.834, 0.248], [2.744, 4.693, 9.401], [2.506, 2.527, 7.029], [6.932, 7.69, 0.666], [5.509, 8.402, 3.795], [2.532, 6.985, 4.532], [5.65, 3.286, 1.889], [2.919, 8.548, 2.381], [4.032, 8.961, 4.767], [6.763, 7.993, 7.391], [4.77, 6.016, 7.961], [8.961, 0.447, 8.857], [8.697, 9.293, 1.01], [9.198, 1.371, 2.645], [2.157, 6.025, 1.902], [8.771, 9.641, 6.336], [7.017, 8.472, 4.575], [4.306, 7.616, 6.133], [0.285, 6.663, 3.051], [7.81, 6.78, 2.173], [3.516, 7.303, 9.951], [3.069, 3.79, 1.581], [6.646, 9.313, 2.798], [9.509, 3.33, 9.124], [9.933, 1.8, 7.438], [1.306, 4.83, 4.331], [7.689, 3.162, 3.253]], "C": [[3.062, 3.346, 8.448], [8.035, 3.398, 7.176], [2.757, 7.328, 1.406], [6.207, 4.618, 5.71], [5.369, 7.279, 7.252], [4.578, 4.302, 1.367], [1.417, 1.388, 7.341], [1.709, 5.988, 3.534], [5.703, 4.343, 8.5], [7.31, 8.935, 6.119], [1.993, 4.757, 0.966], [3.835, 9.75, 1.84], [7.764, 8.424, 1.903], [3.736, 1.765, 6.426], [4.257, 8.673, 9.396], [0.55, 2.693, 0.307], [6.141, 1.337, 6.963], [5.05, 5.681, 1.82], [3.706, 5.927, 9.129], [9.221, 6.005, 2.119], [2.744, 2.255, 2.104], [9.548, 3.307, 7.536], [4.93, 2.092, 7.074], [2.491, 8.529, 3.989], [6.986, 4.067, 2.2], [0.295, 9.44, 5.746], [8.494, 9.102, 9.437]], "N": [[2.627, 0.957, 9.766], [0.279, 2.091, 3.402], [9.441, 0.526, 1.46], [5.418, 1.872, 2.207], [0.746, 3.921, 5.135], [9.761, 7.87, 3.662], [8.346, 3.446, 4.533], [7.828, 1.763, 2.852], [8.739, 0.896, 7.339], [3.346, 6.587, 5.697], [9.336, 4.82, 1.463], [8.161, 3.751, 9.61]]}}, "structure_relaxed_by_dft": {"cubic_cell_side_angstrom": 9.954, "positions_angstrom": {"B": [[4.565, 8.556, 7.814], [4.627, 3.235, 8.148], [5.01, 8.533, 2.237], [2.354, 1.802, 8.49], [1.95, 1.926, 0.679], [8.053, 4.119, 1.081], [0.759, 3.965, 6.686], [5.986, 9.778, 6.693], [7.54, 3.769, 5.756], [7.536, 1.833, 7.186], [7.77, 8.388, 8.535], [6.534, 5.514, 2.267], [3.346, 0.576, 5.637], [4.816, 4.882, 9.887], [5.243, 4.716, 6.925], [9.724, 3.007, 4.387], [0.703, 8.651, 4.462], [5.028, 8.895, 0.556], [7.228, 3.885, 8.508], [2.34, 4.284, 7.076], [7.029, 6.756, 3.82], [1.52, 0.314, 6.179], [4.37, 6.953, 1.865], [2.388, 0.287, 4.303], [3.497, 5.343, 6.438], [6.525, 5.617, 4.839], [4.174, 9.283, 6.412], [1.765, 1.6, 3.221], [9.682, 1.315, 0.247], [6.622, 0.991, 2.536], [8.249, 8.021, 3.424], [0.606, 4.04, 1.096], [4.067, 1.24, 2.09], [3.371, 9.821, 0.122], [2.763, 4.66, 9.446], [2.542, 2.594, 6.939], [6.471, 8.812, 1.261], [5.379, 8.604, 3.904], [2.55, 7.019, 4.513], [5.652, 3.199, 1.909], [2.907, 8.51, 2.352], [3.957, 9.119, 4.735], [6.75, 8.053, 7.281], [4.803, 5.976, 8.015], [9.055, 0.41, 8.792], [8.795, 9.19, 0.94], [9.235, 1.306, 2.622], [2.2, 5.964, 1.928], [8.802, 9.645, 6.263], [6.974, 8.458, 4.542], [4.302, 7.61, 6.222], [0.31, 6.658, 3.069], [7.819, 6.707, 2.276], [3.456, 7.269, 9.913], [3.075, 3.698, 1.595], [6.665, 9.255, 2.911], [9.506, 3.33, 9.131], [9.947, 1.835, 7.375], [1.287, 4.864, 4.362], [7.682, 3.064, 3.275]], "C": [[3.029, 3.385, 8.42], [7.997, 3.361, 7.219], [2.844, 7.252, 1.437], [6.203, 4.587, 5.737], [5.406, 7.228, 7.295], [4.564, 4.189, 1.417], [1.424, 1.425, 7.254], [1.725, 5.998, 3.534], [5.709, 4.371, 8.577], [7.347, 8.929, 6.045], [1.994, 4.704, 1.017], [3.849, 9.681, 1.693], [7.819, 8.31, 1.816], [3.779, 1.805, 6.461], [4.03, 8.642, 9.298], [0.518, 2.685, 0.344], [6.144, 1.273, 7.021], [5.11, 5.614, 1.785], [3.738, 5.906, 9.187], [9.213, 5.944, 2.17], [2.748, 2.167, 2.066], [9.525, 3.316, 7.554], [4.95, 2.068, 7.193], [2.458, 8.567, 3.934], [6.993, 3.955, 2.219], [0.306, 9.463, 5.659], [8.748, 9.0, 9.36]], "N": [[2.612, 1.027, 9.69], [0.301, 2.052, 3.407], [9.492, 0.456, 1.414], [5.424, 1.79, 2.212], [0.668, 3.96, 5.135], [9.771, 7.872, 3.623], [8.308, 3.327, 4.567], [7.854, 1.675, 2.818], [8.767, 0.881, 7.316], [3.38, 6.589, 5.649], [9.33, 4.766, 1.547], [8.16, 3.759, 9.631]]}}, "run_times": ["melt and quenches on learned NEPs in LAMMPS, and an anneal on PET-MAD-S 1.6, 6 runs (99 to 101 atoms): 5,106 to 7,591 s each on 4 vCPUs (AMD EPYC).", "r²SCAN+rVV10 relaxation in VASP, 6 runs (99 to 101 atoms): 348 to 1,433 s each on 16 vCPUs (AMD EPYC, Intel Xeon).", "r²SCAN response to a field in VASP, 4 runs (99 to 101 atoms): 980 to 2,108 s each on 16 vCPUs (AMD EPYC, Intel Xeon).", "r²SCAN response to a field in VASP (again, by damped steps, as the Born charges had missed their sum rule), with no result, 2 runs: 3,790 to 8,478 s each on 16 vCPUs (AMD EPYC).", "r²SCAN+rVV10 force constants in VASP, 4 runs (99 to 101 atoms): 415 to 826 s each on 16 vCPUs (AMD EPYC, Intel Xeon).", "r²SCAN+rVV10 elastic constants in VASP, 6 runs (99 to 101 atoms): 499 to 1,348 s each on 16 vCPUs (AMD EPYC, Intel Xeon).", "HSE06 levels in VASP, 4 runs (99 to 101 atoms): 74 to 102 s each on 16 vCPUs (AMD EPYC).", "r²SCAN optical spectrum in VASP, 4 runs (99 to 101 atoms): 174 to 448 s each on 16 vCPUs (AMD EPYC, Intel Xeon).", "r²SCAN response to a field in VASP (again, by damped steps, as the Born charges had missed their sum rule), 2 runs (101 atoms): 2,928 to 6,886 s each on 16 vCPUs (AMD EPYC)."]}